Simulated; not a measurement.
{"formula": "Ga2AlTe3", "space_group": "C2/m", "property": "spin–orbit splittings at the band edges", "method": {"name": "r²SCAN with spin–orbit coupling", "program": "dft", "known_error": "In our tests on 11 semiconductors with no atom heavier than tellurium, r²SCAN's split-off energies were typically 5% under the measured ones (in Carrier and Wei, arXiv:cond-mat/0403409), while its gaps are usually too narrow, and its spin splittings have had only one test against measurement (Sakano et al., arXiv:1205.3005)."}, "notes": ["The bands, and so the gap, were made self-consistent with spin–orbit coupling, with no atom moved.", "The crystal has an inversion, which with time reversal keeps every level twofold, so no band's spins are split.", "Coordinates of k are in the reciprocal axes of the conventional cell.", "The remaining notes are on the crystal's structure and ground state.", "The gap in r²SCAN+rVV10 is typically 20 to 30% too narrow, by our tests."], "caution": "The crystal's structure or ground state is in some doubt; see the notes after the results.", "structure": {"cell": {"a": 17.677, "b": 4.084, "c": 10.559, "beta": 104.22}, "sites": [["Ga", "4i", 0.1392, 0, 0.4196], ["Ga", "4i", 0.2412, 0, 0.3027], ["Al", "4i", 0.4349, 0, 0.9146], ["Te", "4i", 0.1576, 0, 0.0552], ["Te", "4i", 0.1597, 0, 0.6764], ["Te", "4i", 0.4568, 0, 0.6706]], "relaxed_in": "r²SCAN+rVV10", "starting_structure": "a calculated one from the Open Quantum Materials Database"}, "values": {"r²SCAN_gap_without_the_coupling_eV": 1.29, "r²SCAN_gap_with_the_coupling_eV": 1.24, "valence_top_at": "zone-boundary point k = (1, 0, −0.5)", "conduction_bottom_at": "near k = (1, 0, −0.37)", "valence_spin_splitting_meV": 0, "valence_spin_splitting_coefficient_α_eV_Å": 0, "conduction_spin_splitting_meV": 0, "conduction_spin_splitting_coefficient_α_eV_Å": 0}, "ground_state": {"method": "r²SCAN+rVV10", "program": "dft", "energy_above_hull_meV_per_atom": 11, "magnetic_order": "none"}, "notes_on_the_results": {"notes": ["Without the coupling, neither edge is a threefold level that lies clear of the other bands, so no split-off energy is given.", "The remaining notes are on the crystal's structure and ground state.", "The crystal lies 11 meV per atom above another structure of this formula, one from OQMD in space group C2/m too but with its atoms arranged differently."]}, "run_times": {"this_property": ["r²SCAN single point, 2 runs (12 atoms): 10 s (36 k-points) and 16 s (120 k-points) on 4 vCPUs (AMD EPYC).", "r²SCAN single point with band energies (12 atoms, 36 k-points, bands at 63 k-points): 12 s on 16 vCPUs (AMD EPYC).", "r²SCAN single point with band energies, 2 runs (12 atoms, 36 k-points): 13 s (bands at 22 k-points) and 15 s (bands at 34 k-points) on 4 vCPUs (AMD EPYC).", "r²SCAN+SOC single point with band energies (12 atoms, 36 k-points, with a search for the band edges over many further k-points): 15 s on 16 vCPUs (AMD EPYC).", "Together these used 11 vCPU-minutes."]}}